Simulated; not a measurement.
{"formula": "C21H16ClNO", "space_group": "P-1", "property": "relaxed structure and formation energy", "method": {"name": "r²SCAN+rVV10", "program": "dft", "known_error": "On molecular and organic crystals with hydrogen in our tests, none with a Hubbard U, it put 14 formation energies 0.1 eV per atom below their measured enthalpies, and made volumes 5% too small, on average. Its competing phases and elements may have used any of our builds. Put on one zero, their energies agreed within 0.13 meV per atom in nine of ten, but about one magnetic run in fifty ended in another state."}, "notes": ["The hull is built from a list of measured and predicted phases of these elements, in the same method. Most of those were relaxed by a learned potential and then loosely by DFT, which in a few left the potential's cell as it was.", "The formation energy leaves out zero-point energy, which matters with so much hydrogen, and in our tests those of compounds rich in N–H bonds lay 0.06 to 0.19 eV per atom below their measured enthalpies.", "The cohesive energy is relative to free atoms, and not to free molecules.", "An organic compound can lie far above the hull and still keep, since its bonds change only over high barriers.", "The groups are judged by their atoms' distances, and leave out bonds to metals.", "A label such as C1 counts that element's sites, in the structure's order.", "The formation energy is relative to graphite, H₂ molecules, O₂ molecules, N₂ molecules and Cl₂ molecules.", "Our list of phases has no other structure of this formula, so none was compared.", "In a crystal of molecules, the gap in r²SCAN+rVV10 was typically 35 to 45% narrower than by G₀W₀ in our tests."], "structure": {"cell": {"a": 8.257, "b": 9.712, "c": 10.934, "alpha": 86.14, "beta": 75.44, "gamma": 69.49}, "sites": [["C", "2i", 0.0258, 0.1462, 0.3911], ["C", "2i", 0.0375, 0.0036, 0.2154], ["C", "2i", 0.0418, 0.9416, 0.6619], ["C", "2i", 0.1724, 0.1794, 0.3205], ["C", "2i", 0.182, 0.0395, 0.143], ["C", "2i", 0.1742, 0.4343, 0.6419], ["C", "2i", 0.1846, 0.3189, 0.7252], ["C", "2i", 0.2486, 0.1283, 0.1962], ["C", "2i", 0.2494, 0.6153, 0.0281], ["C", "2i", 0.2547, 0.9912, 0.0091], ["C", "2i", 0.2753, 0.0932, 0.9174], ["C", "2i", 0.276, 0.4892, 0.0995], ["C", "2i", 0.3091, 0.4193, 0.5325], ["C", "2i", 0.3045, 0.729, 0.0536], ["C", "2i", 0.3267, 0.1857, 0.6976], ["C", "2i", 0.3342, 0.0598, 0.7846], ["C", "2i", 0.3587, 0.4746, 0.198], ["C", "2i", 0.3879, 0.712, 0.1528], ["C", "2i", 0.4145, 0.5866, 0.2244], ["C", "2i", 0.452, 0.2871, 0.5044], ["C", "2i", 0.4591, 0.1697, 0.5854], ["H", "2i", 0.0147, 0.0647, 0.8263], ["H", "2i", 0.0347, 0.8125, 0.5123], ["H", "2i", 0.0618, 0.5363, 0.6631], ["H", "2i", 0.0798, 0.3314, 0.8109], ["H", "2i", 0.1571, 0.9668, 0.6086], ["H", "2i", 0.2287, 0.2436, 0.3633], ["H", "2i", 0.2312, 0.4038, 0.0772], ["H", "2i", 0.2345, 0.206, 0.9489], ["H", "2i", 0.302, 0.5108, 0.4691], ["H", "2i", 0.3143, 0.8345, 0.8798], ["H", "2i", 0.3636, 0.1533, 0.1414], ["H", "2i", 0.3825, 0.3749, 0.252], ["H", "2i", 0.4355, 0.7972, 0.1712], ["H", "2i", 0.4842, 0.5751, 0.2983], ["H", "2i", 0.4327, 0.9349, 0.4363], ["H", "2i", 0.4434, 0.726, 0.5815], ["O", "2i", 0.3868, 0.9324, 0.739], ["N", "2i", 0.2846, 0.8511, 0.9758], ["Cl", "2i", 0.1477, 0.6312, 0.9046]], "relaxed_in": "r²SCAN+rVV10", "before_relaxation": {"source": "a measured one from the Crystallography Open Database", "space_group": "P-1", "cell": {"a": 8.772, "b": 9.738, "c": 11.306, "alpha": 86.02, "beta": 74.08, "gamma": 69.26}, "sites": [["C", "2i", 0.0293, 0.1394, 0.3833], ["C", "2i", 0.0372, 0.0088, 0.2092], ["C", "2i", 0.038, 0.9397, 0.6714], ["C", "2i", 0.1729, 0.1667, 0.3175], ["C", "2i", 0.1802, 0.0386, 0.141], ["C", "2i", 0.1845, 0.4299, 0.6502], ["C", "2i", 0.1929, 0.3176, 0.7325], ["C", "2i", 0.2466, 0.1189, 0.1964], ["C", "2i", 0.2539, 0.616, 0.0354], ["C", "2i", 0.2546, 0.9904, 0.0093], ["C", "2i", 0.2702, 0.0923, 0.9213], ["C", "2i", 0.2742, 0.4938, 0.1075], ["C", "2i", 0.3095, 0.4102, 0.5432], ["C", "2i", 0.3095, 0.7274, 0.0564], ["C", "2i", 0.3236, 0.1838, 0.7061], ["C", "2i", 0.3308, 0.0591, 0.7918], ["C", "2i", 0.3487, 0.4812, 0.2018], ["C", "2i", 0.3875, 0.7111, 0.1509], ["C", "2i", 0.4065, 0.5898, 0.2232], ["C", "2i", 0.441, 0.2801, 0.5156], ["C", "2i", 0.4481, 0.1652, 0.596], ["H", "2i", 0.0072, 0.0461, 0.8265], ["H", "2i", 0.0221, 0.8259, 0.5356], ["H", "2i", 0.0941, 0.5184, 0.6676], ["H", "2i", 0.1095, 0.3321, 0.8067], ["H", "2i", 0.1348, 0.958, 0.6271], ["H", "2i", 0.22, 0.2174, 0.355], ["H", "2i", 0.2373, 0.42, 0.0922], ["H", "2i", 0.2394, 0.1892, 0.9473], ["H", "2i", 0.305, 0.4864, 0.4885], ["H", "2i", 0.313, 0.8279, 0.9013], ["H", "2i", 0.3411, 0.1404, 0.1516], ["H", "2i", 0.3605, 0.3997, 0.2512], ["H", "2i", 0.4273, 0.7833, 0.1655], ["H", "2i", 0.4581, 0.5808, 0.2864], ["H", "2i", 0.4636, 0.9244, 0.424], ["H", "2i", 0.4739, 0.7317, 0.5573], ["O", "2i", 0.3876, 0.9311, 0.7475], ["N", "2i", 0.2946, 0.8475, 0.9781], ["Cl", "2i", 0.1584, 0.6305, 0.9174]]}}, "values": {"formation_energy_eV_per_atom": -0.043, "energy_above_hull_meV_per_atom": 223, "cohesive_energy_eV_per_atom": 5.25, "band_gap_eV": 2.53, "gap_is_direct": false, "least_direct_gap_eV": 2.57, "density_g_per_cm3": 1.4, "volume_Å3_per_atom": 9.93, "magnetic_order": "none", "covalent_groups_of_non_metals_per_formula_unit": {"C21H16ClNO": 1}, "dimensions_of_bonding": 0, "is_polar": false, "nearest_neighbours_Å": {"H–N": 1.03, "C–H": 1.08, "C–O": 1.25, "C–N": 1.35, "C–C": 1.38, "C–Cl": 1.73}, "neighbours": {"C1, C2, C3, C4, C6, C7, C8, C11, C12, C13, C17, C18, C19, C20 and C21": "1 H at 1.08 Å and 2 C at 1.38 to 1.43 Å (C–C–C 120 to 124°)", "C5 and C15": "3 C at 1.39 to 1.49 Å", "C9": "2 C at 1.39 and 1.40 Å (121° apart) and 1 Cl at 1.73 Å", "C10 and C14": "1 N at 1.35 to 1.40 Å and 2 C at 1.38 to 1.48 Å", "C16": "1 O at 1.25 Å and 2 C at 1.43 and 1.49 Å", "H1, H2, H3, H4, H5, H6, H7, H8, H9, H11, H12, H13, H14, H15 and H16": "1 C at 1.08 Å", "H10": "1 N at 1.03 Å, facing 1 O at 1.84 Å (N–H···O 136°)", "O": "1 C at 1.25 Å", "N": "1 H at 1.03 Å and 2 C at 1.35 and 1.40 Å (C–N–C 128°)", "Cl": "1 C at 1.73 Å"}, "lowest_mixture_of_other_formulas": [{"formula": "C", "share_of_atoms": 0.463}, {"formula": "CH4", "space_group": "I-43m", "share_of_atoms": 0.312, "formation_energy_eV_per_atom": -0.258, "structure_is_from": "the Materials Project"}, {"formula": "NH4Cl", "space_group": "P-43m", "share_of_atoms": 0.15, "formation_energy_eV_per_atom": -0.706, "structure_is_from": "the Materials Project"}, {"formula": "H2O", "space_group": "R-3", "share_of_atoms": 0.075, "formation_energy_eV_per_atom": -1.067, "structure_is_from": "the Materials Project"}], "energy_above_that_mixture_meV_per_atom": 223}, "measured": ["Measured at 295 K: a = 8.772 Å, b = 9.738 Å, c = 11.306 Å, α = 86.02°, β = 74.08° and γ = 69.26° (Acta Crystallographica E, 2005; COD 2207211). The relaxed volume is 8.5% smaller. In the measured cell, the relaxed fractional coordinates put every atom but H within 0.20 Å of its measured place, and every H within 0.35 Å. A measured place of H is often rough, above all where it was found with X-rays, which hardly see H and put it too near the atom that it is bonded to."], "notes_on_the_results": {"notes": ["DFT reaches this structure both by itself and after a learned potential has taken the relaxation's first steps. No distortion of lower symmetry was looked for, except any that an order of spins or orbitals brings, so the crystal may be unstable against one.", "Its volume ends 8% smaller than in the measured structure from which it began. The calculation leaves out thermal and zero-point expansion.", "The strongest bonds, judged by their lengths, form separate C₂₁H₁₆ONCl groups, and the shortest contact between those is H–H at 2.21 Å. Between atoms other than H it is C–O at 3.11 Å.", "No moments survive from a start with parallel spins.", "The band gap is indirect, from the zone-boundary point k = (0.5, 0.5, 0.5) to the zone-boundary point k = (0, 0.5, −0.5). The least direct gap lies at a point near k = (0.3, 0.62, −0.39). Here k is in the reciprocal axes of the conventional cell."]}, "run_times": {"relaxation_and_ground_state": ["The learned potential PET-MAD, first guess at the structure, which DFT may not use (80 atoms): 59 s on 4 vCPUs (AMD EPYC).", "r²SCAN+rVV10 single point, 2 runs (80 atoms, 12 k-points, spin-polarised): 26 to 37 s each on 16 vCPUs (Intel Xeon).", "r²SCAN+rVV10 relaxation, 5 runs (80 atoms): from 11 s (12 k-points, 2 steps) to 52 s (12 k-points, 14 steps) on 16 vCPUs (Intel Xeon), summing to 2.5 min.", "r²SCAN+rVV10 single point with band energies, 3 runs (80 atoms, 18 k-points): from 27 s (bands at 15 k-points) to 82 s (bands at 96 k-points) on 16 vCPUs (Intel Xeon), summing to 2.5 min.", "Together these used 1.7 vCPU-hours."]}}